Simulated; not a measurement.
{"formula": "Sc3Ir7P4", "space_group": "C2/m", "property": "Mössbauer parameters", "of": {"nucleus": "193Ir"}, "method": {"name": "r²SCAN", "program": "dft", "known_error": "These runs use's own PAW data, which differ from the ground state's."}, "notes": ["Spin–orbit coupling is left out, which can move the gradients at and beside Ir. In our tests it moved some heavy elements' by next to nothing, and Bi's in Bi₂Se₃ by over half.", "Where the asymmetry is near 1, the signs and Vzz's axis say little."], "values": {"sites": {"Ir1": {"isomer_shift_mm_per_s": -0.05, "quadrupole_splitting_mm_per_s": 1.17, "Vzz_1e21_V_per_m2": 7.17, "asymmetry": 0.6, "Vzz_axis": "at 83° to its shortest bond (to P)"}, "Ir2": {"isomer_shift_mm_per_s": -0.25, "quadrupole_splitting_mm_per_s": 1.44, "Vzz_1e21_V_per_m2": 9.24, "asymmetry": 0.26, "Vzz_axis": "towards a neighbouring P"}, "Ir3": {"isomer_shift_mm_per_s": -0.36, "quadrupole_splitting_mm_per_s": -1.48, "Vzz_1e21_V_per_m2": -8.45, "asymmetry": 0.93, "Vzz_axis": "along c (towards a neighbouring P)"}, "Ir4": {"isomer_shift_mm_per_s": -0.29, "quadrupole_splitting_mm_per_s": -1.56, "Vzz_1e21_V_per_m2": -9.7, "asymmetry": 0.52, "Vzz_axis": "at 66° to its shortest bond (to P)"}}, "mean_isomer_shift_mm_per_s": -0.26}, "structure": {"cell": {"a": 14.479, "b": 3.869, "c": 8.917, "beta": 123.62}, "sites": [["Sc", "2a", 0, 0, 0], ["Sc", "4i", 0.3286, 0, 0.333], ["Ir", "2c", 0, 0, 0.5], ["Ir", "4i", 0.1659, 0, 0.4216], ["Ir", "4i", 0.2993, 0, 0.9454], ["Ir", "4i", 0.4936, 0, 0.7243], ["P", "4i", 0.1111, 0, 0.8293], ["P", "4i", 0.3317, 0, 0.7267]], "relaxed_in": "r²SCAN", "starting_structure": "a guess, made by putting other elements into another crystal's structure, and relaxing or resizing it with learned potentials"}, "ground_state": {"method": "r²SCAN", "program": "dft", "energy_above_hull_meV_per_atom": 0, "magnetic_order": "none"}, "notes_on_the_results": {"notes": ["The parameters are for atoms at rest. Velocities are for the γ ray of 73 keV. The splitting has the sign of eQVzz, for the ground level's tabulated quadrupole moment Q of +751 mb (Stone, IAEA, INDC(NDS)-0833, 2021). A site's number counts its element's sites in the structure's order.", "By Löwdin's projections in the DFT code, Ir2's d orbitals hold 8.07 electrons, and dxy + dx²−y² − (dxz + dyz)/2 − dz² is +0.06, with z along the axis of Vzz; Ir3's d orbitals hold 8.14 electrons, and dxy + dx²−y² − (dxz + dyz)/2 − dz² is +0.03, with z along the axis of Vzz; Ir4's d orbitals hold 8.05 electrons, and dxy + dx²−y² − (dxz + dyz)/2 − dz² is −0.14, with z along the axis of Vzz. These counts move charge from anions to cations, so they compare only between sites with like neighbours, and to about 0.03 electron. A positive imbalance makes Vzz more positive, but uneven p orbitals, which aren't counted, often outweigh it.", "The isomer shift is against Ir metal, from the density at the nucleus by a straight line that is fitted to the measured shifts of 7 sites. So few sites make the known error itself unsure, and five of them are complex ions, which we calculated in salts of our own choice."]}, "run_times": {"this_property": ["r²SCAN single point with electric field gradients (14 atoms, 960 k-points): 78 s on 16 vCPUs (Intel Xeon).", "r²SCAN single point with electric field gradients on a coarser k-mesh as a check (14 atoms, 432 k-points): 47 s on 4 vCPUs (Intel Xeon).", "r²SCAN single point (14 atoms, 432 k-points): 22 s on 16 vCPUs (AMD EPYC).", "Together these used 30 vCPU-minutes."]}}